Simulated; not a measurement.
{"formula": "BaAu2P4", "space_group": "Fddd", "property": "Seebeck coefficient against doping and temperature", "of": {"carriers": "electrons"}, "method": {"name": "Boltzmann equation at a constant relaxation time, on r²SCAN's bands with spin–orbit coupling", "program": "The DFT code and BoltzTraP2 26.3.1", "known_error": "In our tests on 18 doped crystals with gaps under 1 eV in r²SCAN, it missed 76 measured coefficients by 24 μV/K in the median, and nine in ten by under 100. Our checks add no k-points between the lines that a note describes, so a value can occasionally be off by several times what they show, above all where many bands cross near an edge, as in a supercell."}, "notes": ["The undoped values hang on the gap, and the coefficient above all on the assumption that electrons and holes have the same relaxation time. At 300 K they hold only for a perfect crystal, since a real one's defects can outnumber so few carriers.", "Each mass is that of one parabolic band with as many electrons and the same conductivity or Seebeck coefficient. Those are of the electrons alone, and count the undoped crystal's own among them.", "The values without an axis are for grains of all orientations side by side.", "While one sign of carrier conducts, the coefficient depends on how the relaxation time changes with energy, and not on its length. The second set of values has scattering in proportion to the density of states, which in doped crystals missed measurements by more, nearly always falling short, and sometimes had the wrong sign.", "The highest power factor is sought among the dopings of 10¹⁷ to 10²¹ per cm³ that give the coefficient the carriers' own sign, and leave the Fermi level within 0.5 eV of the gap.", "Doping only moves the Fermi level in the static crystal's bands, which is crude at 10²¹ per cm³. Phonon drag and polarons are left out, and whether the crystal can be so doped or so heated isn't calculated."], "caution": "Some of these results are doubtful; see the notes after them.", "values": {"net_doping_per_cm3": [1e+18, 1e+19, 1e+20, 1e+21], "seebeck_coefficient_microvolt_per_K": {"300 K": [-550, -354, -171, -56], "600 K": [-51, -425, -258, -99], "900 K": [134, -37, -291, -130]}, "seebeck_coefficient_with_scattering_by_density_of_states_microvolt_per_K": {"300 K": [-486, -293, -125, -6], "600 K": [143, -343, -194, -42], "900 K": [267, 159, -206, -77]}, "seebeck_coefficient_by_axis_microvolt_per_K": {"a": {"300 K": [-552, -356, -173, -59], "600 K": [132, -409, -261, -102], "900 K": [238, 97, -280, -131]}, "b": {"300 K": [-550, -354, -173, -61], "600 K": [-96, -433, -264, -107], "900 K": [96, -81, -302, -139]}, "c": {"300 K": [-547, -350, -165, -42], "600 K": [-591, -435, -242, -74], "900 K": [-472, -441, -287, -106]}}, "conductivity_over_relaxation_time_1e18_per_ohm_m_s": {"300 K": [0.051, 0.51, 4.9, 40], "600 K": [0.13, 0.46, 4.4, 36], "900 K": [1.2, 1.1, 3.9, 32]}, "conductivity_over_relaxation_time_by_axis_1e18_per_ohm_m_s": {"a": {"300 K": [0.052, 0.52, 5.0, 42], "600 K": [0.19, 0.49, 4.6, 38], "900 K": [1.9, 1.6, 4.2, 34]}, "b": {"300 K": [0.064, 0.63, 6.1, 51], "600 K": [0.16, 0.58, 5.6, 48], "900 K": [1.4, 1.3, 5.1, 43]}, "c": {"300 K": [0.038, 0.38, 3.6, 25], "600 K": [0.05, 0.32, 3.0, 21], "900 K": [0.24, 0.38, 2.4, 18]}}, "undoped_seebeck_coefficient_microvolt_per_K": {"300 K": 342, "600 K": 197, "900 K": 151}, "undoped_seebeck_coefficient_with_scattering_by_density_of_states_microvolt_per_K": {"300 K": 419, "600 K": 334, "900 K": 275}, "undoped_seebeck_coefficient_by_axis_microvolt_per_K": {"a": {"300 K": 597, "600 K": 336, "900 K": 250}, "b": {"300 K": 282, "600 K": 157, "900 K": 115}, "c": {"300 K": -1050, "600 K": -629, "900 K": -475}}, "undoped_conductivity_over_relaxation_time_1e18_per_ohm_m_s": {"300 K": 0.00042, "600 K": 0.14, "900 K": 1.2}, "undoped_conductivity_over_relaxation_time_by_axis_1e18_per_ohm_m_s": {"a": {"300 K": 0.00068, "600 K": 0.23, "900 K": 2.0}, "b": {"300 K": 0.00048, "600 K": 0.16, "900 K": 1.4}, "c": {"300 K": 0.0001, "600 K": 0.031, "900 K": 0.23}}, "undoped_carriers_of_each_sign_per_cm3": {"300 K": 2700000000000000.0, "600 K": 9.8e+17, "900 K": 9.2e+18}, "fermi_level_above_the_conduction_band_bottom_eV": {"300 K": [-0.1, -0.04, 0.04, 0.2], "600 K": [-0.23, -0.14, -0.01, 0.18], "900 K": [-0.27, -0.23, -0.08, 0.15]}, "conductivity_mass_in_electron_masses": {"300 K": [0.55, 0.55, 0.57, 0.71], "600 K": [0.63, 0.63, 0.64, 0.79], "900 K": [0.73, 0.73, 0.74, 0.89]}, "seebeck_mass_in_electron_masses": {"300 K": [1.6, 1.6, 1.6, 1.9], "600 K": [1.7, 1.7, 1.7, 1.8], "900 K": [1.7, 1.7, 1.7, 1.7]}, "highest_power_factor_over_relaxation_time_1e10_W_per_m_K2_s": {"300 K": 15, "600 K": 39, "900 K": 57}, "doping_at_that_power_factor_per_cm3": {"300 K": 2e+20, "600 K": 5e+20, "900 K": 6e+20}, "seebeck_coefficient_at_that_power_factor_microvolt_per_K": {"300 K": -132, "600 K": -145, "900 K": -166}, "gap_of_these_bands_eV": 0.51}, "structure": {"origin_choice": 2, "cell": {"a": 6.456, "b": 9.061, "c": 22.313}, "sites": [["Ba", "8a", 0.125, 0.125, 0.125], ["Au", "16g", 0.125, 0.125, 0.2892], ["P", "32h", 0.0638, 0.0116, 0.546]], "relaxed_in": "r²SCAN", "starting_structure": "a measured one from the Crystallography Open Database"}, "ground_state": {"method": "r²SCAN", "program": "dft", "energy_above_hull_meV_per_atom": 0, "magnetic_order": "none"}, "notes_on_the_results": {"notes": ["The undoped crystal's own electrons and holes change the coefficient by 10 μV/K or more up to 10¹⁹ per cm³ at 600 K and up to 10²⁰ at 900 K, and the second set's often at heavier doping and lower temperature too. Those values, of which some even have their sign reversed, hang on the gap, and on giving electrons and holes the same relaxation time. r²SCAN usually makes a gap too narrow. HSE06 gives these bands a gap of 0.74 eV.", "The bands have a gap of 0.51 eV, against a gap of 0.46 eV without spin–orbit coupling.", "Within 0.3 eV of their bottom, the conduction bands have minima at a point near k = (0.69, 0, 0) (2 valleys), at a point near k = (0, 0.72, 0) (2 valleys), at Γ (one valley, 0.01 eV higher), at a point near k = (0, 0.28, 0) (2 valleys, 0.20 eV higher) and further off at other points. Here k is in the reciprocal axes of the conventional cell. Valleys with a barrier of under 15 meV between them count as one. Where two bands cross, the interpolation can make the crossing look like a valley.", "The sums count the calculated bands' states within 1.2 eV of the band edges, with BoltzTraP2's limit on the Fermi function's argument (fd._FD_XMAX) set to 60. For the second set, our script finds the mean squared velocity at each energy in bins of 0.005 meV, on up to eight randomly shifted k-meshes.", "BoltzTraP2 interpolated the bands from 939 k-points that symmetry leaves distinct, and misses further points near the edges by about 1 meV. The crystal's lattice planes lie up to 11.2 Å apart, so each k-point near a band edge was put on a line of 12 across the zone, at right angles to those planes. As a check, the sums were repeated with lines of half as many, and with a Fourier series that is smoother from one line to the next, each time with other random shifts. That changes the given tables of Seebeck coefficients and conductivities by 2% or less, with a coefficient's size taken as at least 86 μV/K and at most 500.", "The remaining notes are on the crystal's structure and ground state.", "In r²SCAN, a gap as narrow as this crystal's is often half the real one, or less."]}, "run_times": {"this_property": ["r²SCAN+SOC single point with band energies, 6 runs (14 atoms, 64 k-points): from 22 s (bands at 30 k-points) to 92 s (bands at 256 k-points) on 16 vCPUs, summing to 6.5 min.", "BoltzTraP2, band interpolation and Boltzmann transport, 3 runs (14 atoms, 8 bands): from 14 s to 27 s (both of those: 939 irreducible k-points) on 4 vCPUs (Intel Xeon), summing to 62 s.", "BoltzTraP2, band interpolation and search for valleys (14 atoms, 8 bands, 608 irreducible k-points): 12 s on 4 vCPUs (AMD EPYC).", "Together these used 1.8 vCPU-hours."]}}